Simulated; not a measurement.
{"formula": "NaYCoWO6", "space_group": "P2_1", "property": "electric field gradients and quadrupole couplings", "method": {"name": "r²SCAN+U (U = 2.3 eV on Co and 3 eV on W)", "program": "dft", "known_error": "In our tests on 74 crystals, none a known magnet or with a U, 83 quadrupole couplings lay typically 10% from the measured ones, but small ones can be far off, and in four salts with nearly degenerate d orbitals Fe's Mössbauer splittings were mostly 1.6 to 3 times too large."}, "notes": ["The gradients are for atoms at rest. Vzz is the tensor's principal value of largest size. A coupling is the size of eQVzz/h, for the isotope's tabulated quadrupole moment Q (Stone, IAEA, INDC(NDS)-0833, 2021). A site's number counts its element's sites in the structure's order.", "Spin–orbit coupling is left out, which can move the gradients at and beside W. In our tests it moved some heavy elements' by next to nothing, and Bi's in Bi₂Se₃ by over half.", "We haven't compared a gradient at W with measurement, so the known error doesn't cover it.", "The gradients are those of the magnetic state, whose order, uneven filling of the orbitals or slight distortion can give a site a gradient or an asymmetry that the structure's symmetry forbids. Where it makes a site's atoms differ, the largest is given. An NQR line leaves out the hyperfine field of that order, which would split it.", "The remaining notes are on the crystal's structure and ground state.", "In our tests on oxides, the gap in r²SCAN with a U missed measured ones by 0.5 eV on average, and was about as often too wide as too narrow.", "r²SCAN+U can choose the wrong magnetic order, or give one to a crystal that really has none."], "caution": "The crystal's structure or ground state is in some doubt; see the notes after the results.", "structure": {"cell": {"a": 5.344, "b": 5.535, "c": 7.78, "beta": 90.23}, "sites": [["Na", "2a", 0.2461, 0, 0.0012], ["Y", "2a", 0.2656, 0.105, 0.5007], ["Co", "2a", 0.2496, 0.5453, 0.7508], ["W", "2a", 0.2393, 0.5398, 0.235], ["O", "2a", 0.0542, 0.2174, 0.7796], ["O", "2a", 0.0787, 0.2407, 0.214], ["O", "2a", 0.1418, 0.5025, 0.4945], ["O", "2a", 0.3312, 0.5733, 0.0118], ["O", "2a", 0.4364, 0.8172, 0.3166], ["O", "2a", 0.4668, 0.846, 0.6861]], "relaxed_in": "r²SCAN+U (U = 2.3 eV on Co and 3 eV on W)", "starting_structure": "a calculated one from the Open Quantum Materials Database"}, "values": {"sites": {"Na": {"Vzz_1e21_V_per_m2": -0.73, "asymmetry": 0.63, "Vzz_axis": "at 55° to its shortest bond (to O)", "isotope": "23Na", "quadrupole_coupling_size_MHz": 1.84, "highest_NQR_line_MHz": 0.979}, "Y": {"Vzz_1e21_V_per_m2": -5.73, "asymmetry": 0.48}, "Co": {"Vzz_1e21_V_per_m2": 9.88, "asymmetry": 0.23, "isotope": "59Co", "quadrupole_coupling_size_MHz": 100, "highest_NQR_line_MHz": 21.4}, "W": {"Vzz_1e21_V_per_m2": 7.36, "asymmetry": 0.7}, "O1": {"Vzz_1e21_V_per_m2": 2.29, "asymmetry": 0.14, "isotope": "17O", "quadrupole_coupling_size_MHz": 1.42, "highest_NQR_line_MHz": 0.424}, "O2": {"Vzz_1e21_V_per_m2": 3.16, "asymmetry": 0.4, "isotope": "17O", "quadrupole_coupling_size_MHz": 1.96, "highest_NQR_line_MHz": 0.571}, "O3": {"Vzz_1e21_V_per_m2": 3.77, "asymmetry": 0.27, "isotope": "17O", "quadrupole_coupling_size_MHz": 2.33, "highest_NQR_line_MHz": 0.69}, "O4": {"Vzz_1e21_V_per_m2": 2.1, "asymmetry": 0.3, "isotope": "17O", "quadrupole_coupling_size_MHz": 1.3, "highest_NQR_line_MHz": 0.384}, "O5": {"Vzz_1e21_V_per_m2": 3.77, "asymmetry": 0.28, "isotope": "17O", "quadrupole_coupling_size_MHz": 2.33, "highest_NQR_line_MHz": 0.689}, "O6": {"Vzz_1e21_V_per_m2": 4.28, "asymmetry": 0.2, "isotope": "17O", "quadrupole_coupling_size_MHz": 2.65, "highest_NQR_line_MHz": 0.788}}}, "ground_state": {"method": "r²SCAN+U", "program": "dft", "energy_above_hull_meV_per_atom": 1, "magnetic_order": "antiferromagnetic"}, "notes_on_the_results": {"notes": ["The remaining notes are on the crystal's structure and ground state.", "The electrons with a U may settle in several states, and this is the lowest that a search found in this cell."]}, "run_times": {"this_property": ["r²SCAN+U single point with electric field gradients (40 atoms, 96 k-points, spin-polarised): 86 s on 16 vCPUs (AMD EPYC)."]}}